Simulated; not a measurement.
{"compound": "Ta(C5H10N)5", "formula": "C25H50N5Ta", "g_per_mol": 601.7, "ligands_with_charges_guessed_from_their_bond_lengths": {"C5H10N": "C1CC[N-]CC1, bound by 1 N"}, "crystal": "The start is a measured structure (at 100 K, Engering et al., 2003, Zeitschrift f\\\"ur Kristallographie - New Crystal Structures 218 199; COD 8100317). As it's used here, it's in P2_1/c and is made of molecules, with 4 C25H50N5Ta in a primitive cell.", "method": "Plane-wave PAW DFT in VASP 6.6.1, at 520 eV, without spin–orbit coupling. rev-vdW-DF2 relaxed the crystal, with its cell and in its starting symmetry unless a mode at Γ proved clearly unstable, and the free molecule. r²SCAN-D4, r²SCAN+rVV10 and, in all but the dearest crystals, PBE0-D4 are single points on those structures. The compound is taken to stay this crystal and to evaporate whole: melting, other crystal forms, the loss of a ligand and decomposition weren't calculated, so a value doesn't show that it can be sublimed. Each molecule is in a cube that keeps it over 9 Å from its images, with a dipole correction. The crystal's k-mesh is 2×1×1 for its energies, in a primitive cell of 10.1×15.4×17.7 Å, and repeats over at least 10.5 Å for its relaxation. PBE0's exact exchange is cut off at 7 Å in both phases. No larger or smaller molecule was tried in the vapour. Its vibrations weren't calculated, so it has no vapour pressure, and the crystal's stability is untested.", "known_errors": ["In a check against measurements, rev-vdW-DF2 met our marks for enthalpies and temperatures, but missed our mark for changes between like compounds. They're mostly halides, carbonyls, cyclopentadienyls and β-diketonates, with no amide or alkoxide. Some vibrations, single points and gases' shapes were redone after its first scores.", "On 69 measured crystals the enthalpy's mean error was 13% in rev-vdW-DF2, 13% in r²SCAN-D4, 19% in r²SCAN+rVV10 and 11% in PBE0-D4, with biases of +8%, +3%, +17% and +3%. Part of that is the measurements', as two of one compound differ by 13% on average, in the 39 that have several. In rev-vdW-DF2 the change between 92 like pairs was off by 14 kJ/mol (81% of its mean size), with the right sign in 40 of the 53 changes of 10 kJ/mol or more.", "On 29, the kelvins at which a measured pressure is reached were off by 8%, 12%, 8% and 12%, in that order of methods, and the pressures by a mean 1.0, 1.6, 1.0 and 1.7 powers of ten. For the 16 metal-organics, hypothetical packings included, log10 of the calculated pressure over the measured one averaged +1.2, +1.9, +0.1 and +2.4, and 9 M(acac)3's entropies of sublimation were 12 to 20% too high, which r²SCAN+rVV10's high enthalpies offset.", "Hypothetical packings were off by 24% in 25 enthalpies and 15% in 6 temperatures, in rev-vdW-DF2. The worst temperature, ZrBr4's, was off by -44%.", "A second DFT program, our DFT code, repeated 44 early crystals' static energies on the same structures. It differed by a mean 1.5% in r²SCAN+rVV10, but was always lower in rev-vdW-DF2: by 4 to 7% for compounds with carbon, and by up to 18% for halides.", "In small crystals, 680 eV (six tested) or finer grids (five) moved the static energies by 0.6% at most. Another 3 Å on the least vacuum and the mesh's least repeat (eleven) moved them by up to 0.3%, or 2% in SbI3. A larger cell for the vibrations moved six crystals' entropies by up to 1.6%, and their lowest optical modes by up to 7%, but in 39 whose first cell had forces of over 0.04 eV/Å it moved the entropy by up to 6%, and in 17 of those a low mode by 10 to 58%. ", "For a random 30 early molecules of over 35 atoms, a longer search of the gas's shapes, from another seed, gained at most 0.6 kJ/mol (0.3% of the static energy). "], "spin": {"net_unpaired_electrons": "0", "about": "No other spin of the crystal's own molecule was calculated."}, "sublimation": [{"change": "Ta(C5H10N)5, crystal → Ta(C5H10N)5, gas", "static_energy_kJ_per_mol": {"rev-vdW-DF2": 152.7, "r²SCAN-D4": 128.0, "r²SCAN+rVV10": 155.0, "PBE0-D4": 120.3, "range": "34.7 kJ/mol, 25% of their mean size"}, "enthalpy_at_298_K_kJ_per_mol_guessed_as_2RT_less": {"rev-vdW-DF2": 147.7, "r²SCAN-D4": 123.0, "r²SCAN+rVV10": 150.1, "PBE0-D4": 115.4, "range": "34.7 kJ/mol, 26% of their mean size"}}], "parts_of_the_first_static_energy_kJ_per_mol": {"parting_the_rigid_molecules_in_rev-vdW-DF2": 161.6, "their_relaxing_in_the_gas_in_rev-vdW-DF2": -8.9, "the_D4_term_of_r²SCAN-D4": 100.4, "the_D4_term_of_PBE0-D4": 154.8}, "in_rev-vdW-DF2": {"mean_bonds_Å": {"measured": {"Ta–N": 2.022}, "relaxed_crystal": {"Ta–N": 2.047}, "gas": {"Ta–N": 2.042}}, "crystal": {"density_g_per_cm3": 1.515, "short_contacts_between_molecules_Å": {"H···H": 2.12, "C···H": 2.8, "C···C": 3.46}, "space_group": "P2_1/c", "hall_symbol": "-P 2ybc", "cell_Å_and_degrees": [15.434, 10.092, 17.719, 90.0, 107.104, 90.0], "fractional_sites": "Ta 0.2251 0.4277 0.0309; N 0.2090 0.2892 0.1114; N 0.2937 0.5423 0.1265; N 0.1999 0.6057 0.9720; N 0.3173 0.3457 0.9873; N 0.1023 0.3622 0.9589; C 0.1275 0.2651 0.1353; C 0.2882 0.2291 0.1683; C 0.2837 0.5424 0.2061; C 0.3519 0.6544 0.1203; C 0.1946 0.6096 0.8881; C 0.1626 0.7262 0.9958; C 0.3081 0.2174 0.9472; C 0.4075 0.4013 0.9977; C 0.0237 0.4399 0.9145; C 0.0786 0.2209 0.9498; C 0.1097 0.1177 0.1463; C 0.2770 0.0795 0.1773; C 0.3750 0.5277 0.2705; C 0.4472 0.6414 0.1785; C 0.2408 0.7323 0.8665; C 0.2040 0.8548 0.9754; C 0.3778 0.1176 0.9947; C 0.4813 0.3104 0.0482; C 0.9928 0.4054 0.8261; C 0.0533 0.1771 0.8632; C 0.1927 0.0529 0.2037; C 0.4415 0.6358 0.2632; C 0.1979 0.8581 0.8877; C 0.4743 0.1718 0.0119; C 0.9725 0.2574 0.8138; H 0.0691 0.3103 0.0916; H 0.1335 0.3153 0.1930; H 0.2992 0.2738 0.2279; H 0.3492 0.2511 0.1503; H 0.2527 0.6382 0.2160; H 0.2366 0.4639 0.2115; H 0.3220 0.7491 0.1339; H 0.3548 0.6629 0.0592; H 0.1226 0.6108 0.8507; H 0.2251 0.5183 0.8731; H 0.1707 0.7212 0.0598; H 0.0880 0.7314 0.9658; H 0.3182 0.2314 0.8879; H 0.2391 0.1790 0.9373; H 0.4177 0.4147 0.9385; H 0.4119 0.5001 0.0249; H 0.9656 0.4215 0.9385; H 0.0397 0.5458 0.9228; H 0.0195 0.2001 0.9721; H 0.1356 0.1621 0.9865; H 0.0499 0.1090 0.1682; H 0.0929 0.0664 0.0887; H 0.2703 0.0294 0.1203; H 0.3384 0.0394 0.2207; H 0.3637 0.5308 0.3293; H 0.4040 0.4295 0.2645; H 0.4795 0.5500 0.1650; H 0.4895 0.7261 0.1709; H 0.2349 0.7293 0.8029; H 0.3140 0.7302 0.8989; H 0.1681 0.9400 0.9915; H 0.2757 0.8619 0.0111; H 0.3705 0.0231 0.9622; H 0.3627 0.0969 0.0508; H 0.4725 0.3050 0.1077; H 0.5489 0.3532 0.0550; H 0.9325 0.4655 0.7960; H 0.0472 0.4325 0.8000; H 0.1119 0.1926 0.8402; H 0.0380 0.0701 0.8592; H 0.2033 0.0962 0.2632; H 0.1819 0.9456 0.2091; H 0.5090 0.6191 0.3057; H 0.4172 0.7330 0.2780; H 0.2304 0.9480 0.8729; H 0.1258 0.8624 0.8520; H 0.4930 0.1765 0.9561; H 0.5231 0.1042 0.0516; H 0.9562 0.2305 0.7508; H 0.9120 0.2331 0.8327"}, "gas": {"Ta(C5H10N)5": {"search": "The learned potential OrbMol-v2 relaxed 32 shaken starts, with any groups turned, and no other isomer tried. DFT relaxed the shape that it has in the crystal's start, and the potential's lowest. The second ended lower, by 2.7 kJ/mol.", "ligand_atoms_at_bonding_distance": "Ta has 5 N", "dipole_D": 1.02, "structure_Å": "Ta -0.076 0.057 -0.095; N -1.332 1.638 -0.417; N 1.440 1.447 -0.231; N 1.142 -1.218 -1.131; N -0.029 -0.390 1.850; N -1.612 -1.158 -0.738; C -2.111 1.886 -1.625; C -1.321 2.812 0.454; C 1.542 2.657 -1.039; C 2.772 1.075 0.257; C 1.135 -2.657 -0.868; C 1.882 -0.912 -2.350; C 0.422 0.517 2.911; C -0.468 -1.672 2.412; C -1.785 -1.858 -2.006; C -2.900 -1.067 -0.042; C -3.550 2.348 -1.336; C -2.737 3.230 0.864; C 2.117 3.843 -0.251; C 3.394 2.177 1.124; C 2.555 -3.218 -0.732; C 3.320 -1.458 -2.341; C 1.565 -0.085 3.736; C 0.651 -2.363 3.198; C -2.348 -3.275 -1.829; C -3.506 -2.449 0.235; C -3.564 3.545 -0.384; C 3.485 3.486 0.335; C 3.341 -2.952 -2.017; C 1.166 -1.447 4.310; C -3.675 -3.232 -1.069; H -2.122 0.974 -2.244; H -1.618 2.680 -2.236; H -0.848 3.682 -0.059; H -0.709 2.603 1.346; H 2.217 2.468 -1.908; H 0.555 2.904 -1.454; H 3.455 0.894 -0.605; H 2.709 0.126 0.813; H 0.633 -3.208 -1.697; H 0.551 -2.862 0.042; H 1.891 0.180 -2.504; H 1.358 -1.354 -3.232; H -0.434 0.739 3.588; H 0.737 1.469 2.460; H -1.331 -1.494 3.095; H -0.830 -2.317 1.599; H -2.499 -1.290 -2.651; H -0.825 -1.880 -2.542; H -3.626 -0.493 -0.661; H -2.773 -0.504 0.897; H -4.048 2.596 -2.290; H -4.112 1.516 -0.881; H -3.207 2.407 1.432; H -2.683 4.107 1.532; H 2.190 4.725 -0.911; H 1.420 4.101 0.566; H 2.773 2.328 2.025; H 4.393 1.855 1.467; H 2.505 -4.300 -0.517; H 3.056 -2.732 0.126; H 3.789 -1.260 -3.321; H 3.908 -0.915 -1.581; H 1.844 0.615 4.542; H 2.450 -0.202 3.085; H 1.474 -2.607 2.501; H 0.278 -3.314 3.614; H -2.475 -3.749 -2.818; H -1.617 -3.883 -1.266; H -2.844 -3.009 0.920; H -4.476 -2.326 0.749; H -3.124 4.425 -0.892; H -4.599 3.817 -0.117; H 3.867 4.303 0.970; H 4.211 3.357 -0.490; H 4.378 -3.318 -1.931; H 2.872 -3.516 -2.846; H 0.364 -1.304 5.060; H 2.015 -1.910 4.839; H -4.050 -4.250 -0.872; H -4.435 -2.728 -1.696"}}}, "run_times": ["r²SCAN single point on a molecule, to choose its spin, in VASP (81 atoms): 64 s on 32 vCPUs (AMD EPYC).", "rev-vdW-DF2 relaxation of a crystal and its cell in VASP (324 atoms): 2,418 s on 32 vCPUs (Intel Xeon).", "single points on a crystal, up to r²SCAN+rVV10, in VASP (324 atoms): 1,177 s on 32 vCPUs (Intel Xeon).", "single points on a crystal, up to PBE0, in VASP (324 atoms): 4,117 s on 32 vCPUs (AMD EPYC).", "rev-vdW-DF2 single point on a molecule in its crystal's shape, in VASP (81 atoms): 101 s on 32 vCPUs (Intel Xeon).", "a search of a molecule's shapes, with the learned potential OrbMol-v2 (81 atoms): 447 s on 8 vCPUs (AMD EPYC).", "rev-vdW-DF2 relaxation of a molecule in VASP, 2 runs (81 atoms): 531 to 1,113 s each on 32 vCPUs (AMD EPYC, Intel Xeon).", "single points on a molecule, up to r²SCAN+rVV10, in VASP (81 atoms): 520 s on 32 vCPUs (Intel Xeon).", "single points on a molecule, up to PBE0, in VASP (81 atoms): 479 s on 32 vCPUs (AMD EPYC)."]}